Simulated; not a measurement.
{"formula": "Na2CoH2F8", "space_group": "C2/m", "property": "relaxed structure and formation energy", "method": {"name": "r²SCAN+U (U = 2.3 eV on Co)", "program": "dft", "known_error": "On oxides and halides with a U in our tests, it missed measured formation enthalpies by 0.03 eV per atom and volumes by 1% on average. Its competing phases and elements may have used any of our builds. Put on one zero, their energies agreed within 0.13 meV per atom in nine of ten, but about one magnetic run in fifty ended in another state."}, "notes": ["A learned potential took the relaxation's first steps, and DFT finished it. No distortion of lower symmetry was looked for, except any that an order of spins or orbitals brings, so the crystal may be unstable against one.", "The hull is built from a list of measured and predicted phases of these elements, in the same method. Most of those were relaxed by a learned potential and then loosely by DFT, which in a few left the potential's cell as it was.", "The energies of the metals with a U, and of O₂, F₂ and Cl₂, each have a shift that is fitted to measured formation enthalpies.", "In our tests on fluorides of Cr and Co, the method favoured the metal's higher valence by about 0.2 eV per metal atom, which bears on the energy above the hull.", "A label such as F1 counts that element's sites, in the structure's order.", "The formation energy is relative to bcc Na, Co's fitted energy, H₂ molecules and F₂'s fitted energy.", "Our list of phases has no other structure of this formula, so none was compared.", "In our tests on five chlorides and bromides, the gap in r²SCAN with a U was up to 1.5 eV too narrow. We have tested no fluoride, whose gap may be several eV too narrow.", "r²SCAN+U can choose the wrong magnetic order, or give one to a crystal that really has none."], "caution": "Some of these results are doubtful; see the notes after them.", "values": {"formation_energy_eV_per_atom": -2.19, "energy_above_hull_meV_per_atom": 0, "band_gap_eV": 2.22, "gap_is_direct": true, "least_direct_gap_eV": 2.22, "density_g_per_cm3": 3.13, "volume_Å3_per_atom": 10.58, "magnetic_order": "ferromagnetic", "kind_of_order_is_decided_in_this_method": false, "net_moment_μB_per_formula_unit": 1.0, "dimensions_of_bonding": 3, "is_polar": false, "nearest_neighbours_Å": {"H–F": 0.96, "Co–F": 1.77, "Na–F": 2.33}, "neighbours": {"Na": "8 F at 2.33 to 2.48 Å [NaF₈ square antiprism]", "Co": "6 F (4 at 1.77 and 2 at 1.82 Å) [CoF₆ octahedron]", "H": "1 F at 0.96 Å, facing 1 F at 1.52 Å (F–H···F 163°)", "F1": "1 H at 1.52 Å (bonded to another atom), 1 Co at 1.82 Å and 2 Na at 2.48 Å", "F2": "1 H at 0.96 Å and 2 Na at 2.33 Å (Na–F–Na 107°)", "F3": "1 Co at 1.77 Å and 2 Na at 2.37 and 2.39 Å"}, "shortest_distances_of_other_pairs_Å": {"Na–Co": 3.34, "Na–Na": 3.67}, "lowest_mixture_of_other_formulas": [{"formula": "Na2CoF6", "space_group": "P2_1/c", "share_of_atoms": 0.692, "formation_energy_eV_per_atom": -2.409, "structure_is_from": "our own calculations"}, {"formula": "HF", "space_group": "Cmc2_1", "share_of_atoms": 0.308, "formation_energy_eV_per_atom": -1.657, "structure_is_from": "our own calculations"}], "energy_above_that_mixture_meV_per_atom": -12}, "structure": {"cell": {"a": 7.333, "b": 7.832, "c": 5.279, "beta": 114.86}, "sites": [["Na", "4g", 0, 0.2613, 0], ["Co", "2c", 0, 0, 0.5], ["H", "4i", 0.3468, 0, 0.287], ["F", "4i", 0.1371, 0, 0.2808], ["F", "4i", 0.4558, 0, 0.2314], ["F", "8j", 0.1583, 0.1602, 0.7198]], "relaxed_in": "r²SCAN+U (U = 2.3 eV on Co)", "before_relaxation": {"source": "a guess, made by putting other elements into another crystal's structure, and relaxing or resizing it with learned potentials", "space_group": "C2/m", "cell": {"a": 7.237, "b": 7.819, "c": 5.234, "beta": 114.03}, "sites": [["Na", "4g", 0, 0.2637, 0], ["Co", "2c", 0, 0, 0.5], ["H", "4i", 0.3432, 0, 0.2845], ["F", "4i", 0.1372, 0, 0.2745], ["F", "4i", 0.4566, 0, 0.2309], ["F", "8j", 0.1592, 0.1604, 0.7173]]}}, "notes_on_the_results": {"notes": ["The lowest orders that were compared lie within 1 meV per magnetic atom of each other, so in this method the crystal would order only below about 10 K, if at all, unless other pairs of spins couple more strongly.", "Through its 8 F, Na shares edges with 4 Na and 2 Co, and corners with 2 Co. Through its 6 F, Co shares edges with 4 Na, and corners with 4 Na.", "The relaxed crystal is itself among the listed phases, one built by analogy with a form of Na₂CrH₂F₈.", "The magnetic order is undecided, since the lowest states are too close to rank with confidence.", "The gap depends on the order: in r²SCAN+U and on the same k-points, another state, with opposed spins and no net moment, has a gap that is 0.07 eV wider.", "Occupations of the d shells' natural orbitals, out of 1 for each spin, with U = 2.3 eV on Co: Co, majority 1.00 × 2, 0.99, 0.46, 0.42 and minority 1.00 × 2, 0.44, 0.31, 0.21.", "The electrons with a U may settle in several states, and this is the lowest that a search found in this cell.", "The band gap is direct, at the zone-boundary point k = (0, 1, 0). Both edges of the gap belong to the minority spin. Here k is in the reciprocal axes of the conventional cell."]}, "run_times": {"relaxation_and_ground_state": ["The learned potential PET-OMat, first guess at the structure, which DFT may not use (13 atoms): 10 s on 4 vCPUs (Intel Xeon).", "r²SCAN+U single point, 15 runs: from 6 s (13 atoms, 75 k-points, light settings) to 23 s (13 atoms, 80 k-points, spin-polarised) on 4 vCPUs (Intel Xeon), summing to 3.7 min.", "r²SCAN+U single point, 15 runs (spin-polarised): from 6 s (13 atoms, 200 k-points, light settings) to 30 s (26 atoms, 144 k-points) on 16 vCPUs (Intel Xeon), summing to 3.0 min.", "r²SCAN+U relaxation, 4 runs (spin-polarised): from 15 s (13 atoms, 80 k-points, 7 steps) to 37 s (13 atoms, 75 k-points, 7 steps) on 16 vCPUs (Intel Xeon), summing to 87 s.", "r²SCAN+U search for the lowest filling of the orbitals, 2 runs (13 atoms, spin-polarised, light settings): 12 s (18 k-points) and 92 s (3×3×3 k-mesh) on 4 vCPUs (Intel Xeon).", "r²SCAN+U single point with band energies, 2 runs (13 atoms, 288 k-points, spin-polarised): 9 s (bands at 5 k-points) and 21 s (bands at 114 k-points) on 16 vCPUs (Intel Xeon).", "Together these used 1.7 vCPU-hours."]}}